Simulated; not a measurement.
{"formula": "HgAl2Te3Se", "space_group": "P1", "property": "band gap", "method": {"name": "HSE06, without phonons or spin–orbit coupling, but for the values that name the coupling", "program": "dft", "known_error": "In our tests on 150 semiconductors to which it gave 1 to 4 eV, HSE06 missed the measured gap by 0.3 eV on average, and was up to about 1 eV too narrow in ionic ones."}, "notes": ["The change that spin–orbit coupling makes to the gap is from HSE06 made self-consistent with it.", "In our tests on 16 gaps under 4 eV, HSE06 with the coupling was 0.2 eV narrower than measured on average, and it can be 1 eV narrower in an ionic crystal.", "Coordinates of k are in the reciprocal axes of the conventional cell."], "structure": {"cell": {"a": 6.076, "b": 6.1, "c": 7.15, "alpha": 114.96, "beta": 113.85, "gamma": 91.15}, "sites": [["Hg", "1a", 0, 0, 0], ["Al", "1a", 0.2642, 0.7349, 0.4946], ["Al", "1a", 0.4974, 0.4957, 0.0179], ["Te", "1a", 0.1209, 0.5816, 0.7289], ["Te", "1a", 0.6145, 0.1437, 0.7284], ["Te", "1a", 0.8744, 0.8822, 0.291], ["Se", "1a", 0.4022, 0.3995, 0.2735]], "relaxed_in": "r²SCAN+rVV10", "starting_structure": "a calculated one from the Open Quantum Materials Database"}, "values": {"band_gap_eV": 1.98, "gap_type": "indirect, but nearly direct", "valence_top_at": "Γ", "conduction_bottom_at": "zone-boundary point k = (0.5, 0.5, −0.5)", "least_direct_gap_eV": 2.0, "least_direct_gap_at": "Γ", "band_gap_with_spin_orbit_eV": 1.73, "least_direct_gap_with_spin_orbit_eV": 1.76}, "ground_state": {"method": "r²SCAN+rVV10", "program": "dft", "energy_above_hull_meV_per_atom": 19, "band_gap_eV": 1.55, "band_gap_with_spin_orbit_eV": 1.34, "magnetic_order": "none"}, "run_times": {"this_property": ["HSE06 single point with band energies, 2 runs (7 atoms): 16 s (3×3×3 k-mesh, bands at 1 k-point) and 25 s (48 k-points, bands at 6 k-points) on 16 vCPUs (Intel Xeon).", "HSE06+SOC single point with band energies (7 atoms, 3×3×3 k-mesh, bands at 1 k-point): 1.7 min on 16 vCPUs (Intel Xeon).", "Together these used 38 vCPU-minutes."]}}